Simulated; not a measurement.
{"formula": "MgRhAu2", "space_group": "I4/mmm", "property": "relaxed structure and formation energy", "method": {"name": "r²SCAN", "program": "our DFT code", "known_error": "On alloys and other crystals with few anions or none in our tests, it missed measured formation enthalpies by 0.05 eV per atom and volumes by 1.5% on average. Its competing phases and elements may have used any of our builds. Put on one zero, their energies agreed within 0.13 meV per atom in nine of ten, but about one magnetic run in fifty ended in another state."}, "notes": ["A learned potential took the relaxation's first steps, and DFT finished it. No distortion of lower symmetry was looked for, except any that an order of spins or orbitals brings, so the crystal may be unstable against one.", "The values with spin–orbit coupling rest on a further run, with no atom moved. All the others leave it out. In our tests on six compounds, our DFT code and VASP differed by 0.01 eV per atom on average in the coupling's effect on the formation energy.", "The hull is built from a list of measured and predicted phases of these elements, in the same method. Most of those were relaxed by a learned potential and then loosely by DFT, which in a few left the potential's cell as it was.", "In our tests the cohesive energies of 22 transition metals missed by 0.4 eV per atom on average, and a compound carries its elements' errors in proportion.", "The states at the Fermi level are averaged over about 0.1 eV.", "The formation energy is relative to hcp Mg, fcc Rh and fcc Au.", "Our list of phases has no other structure of this formula, so none was compared."], "values": {"formation_energy_eV_per_atom": -0.282, "energy_above_hull_meV_per_atom": 101, "cohesive_energy_eV_per_atom": 3.78, "band_gap_eV": 0.0, "states_at_fermi_level_per_eV_per_atom": 0.71, "unenhanced_sommerfeld_coefficient_mJ_per_K2_per_mol_of_atoms": 1.67, "density_g_per_cm3": 13.28, "volume_Å3_per_atom": 16.29, "magnetic_order": "none", "formation_energy_with_spin_orbit_eV_per_atom": -0.297, "band_gap_with_spin_orbit_eV": 0.0, "states_at_fermi_level_with_spin_orbit_per_eV_per_atom": 0.71, "dimensions_of_bonding": 3, "is_polar": false, "nearest_neighbours_Å": {"Mg–Au": 2.82, "Rh–Au": 2.82}, "neighbours": {"Mg": "8 Au at 2.82 Å and 4 Rh at 2.90 Å [cuboctahedron]", "Rh": "8 Au at 2.82 Å and 4 Mg at 2.90 Å [cuboctahedron]", "Au": "4 Mg at 2.82 Å, 4 Rh at 2.82 Å and 4 Au at 2.90 Å [cuboctahedron]"}, "lowest_mixture_of_other_formulas": [{"formula": "Mg2RhAu5", "space_group": "Pbam", "share_of_atoms": 0.78, "formation_energy_eV_per_atom": -0.408, "structure_is_by_analogy": true}, {"formula": "MgRh7", "space_group": "Fm-3m", "share_of_atoms": 0.146, "formation_energy_eV_per_atom": -0.15, "structure_is_from": "Alexandria"}, {"formula": "Mg3Rh2Au", "space_group": "Cmmm", "share_of_atoms": 0.073, "formation_energy_eV_per_atom": -0.576, "structure_is_from": "Alexandria"}], "energy_above_that_mixture_meV_per_atom": 101}, "structure": {"cell": {"a": 4.101, "c": 7.75}, "sites": [["Mg", "2a", 0, 0, 0], ["Rh", "2b", 0, 0, 0.5], ["Au", "4d", 0, 0.5, 0.25]], "relaxed_in": "r²SCAN", "before_relaxation": {"source": "a calculated one from the Alexandria database", "space_group": "I4/mmm", "cell": {"a": 4.161, "c": 7.765}, "sites": [["Mg", "2a", 0, 0, 0], ["Rh", "2b", 0, 0, 0.5], ["Au", "4d", 0, 0.5, 0.25]]}}, "notes_on_the_results": {"notes": ["No lower state came from starting with parallel or opposed spins."]}, "run_times": {"relaxation_and_ground_state": ["The learned potential PET-MAD, first guess at the structure, which DFT may not use (4 atoms): 12 s on 4 vCPUs (Intel Xeon).", "Our DFT code, r²SCAN single point, 7 runs: from 7 s (4 atoms, 128 k-points, spin-polarised) to 29 s (8 atoms, 300 k-points, spin-polarised, light settings) on 4 vCPUs (Intel Xeon), summing to 94 s.", "Our DFT code, r²SCAN single point (8 atoms, 300 k-points, spin-polarised, light settings): 11 s on 16 vCPUs (Intel Xeon).", "Our DFT code, r²SCAN relaxation (4 atoms, 600 k-points, 6 steps): 16 s on 4 vCPUs (Intel Xeon).", "Our DFT code, r²SCAN relaxation (4 atoms, 3,456 k-points, 5 steps): 10 s on 16 vCPUs (Intel Xeon).", "Our DFT code, r²SCAN single point with band energies (4 atoms, 800 k-points, bands at 301 k-points): 23 s on 4 vCPUs (Intel Xeon).", "Our DFT code, r²SCAN single point with density of states (4 atoms, 2,000 k-points): 21 s on 4 vCPUs (Intel Xeon).", "Our DFT code, r²SCAN+SOC single point with density of states (4 atoms, 2,000 k-points): 14 s on 16 vCPUs (Intel Xeon).", "Together these used 20 vCPU-minutes."]}}